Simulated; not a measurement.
{"formula": "CaSc2Rh3", "space_group": "P4/mmm", "property": "plasma frequency and Fermi velocity", "method": {"name": "r²SCAN", "program": "The DFT code and BoltzTraP2 26.3.1", "known_error": "In our tests on 28 metals, its plasma frequencies missed the measured ones by 13% in the median and were mostly too high, most of all in the magnets Fe and FeSn, at 1.7 and 2.6 times the measured."}, "notes": ["BoltzTraP2 interpolated the bands from 1155 irreducible k-points. The sums over the Fermi surface are at 300 K, without spin–orbit coupling. The plasma frequency is Drude's, unscreened. All electrons are taken to have one mean free path λ, which isn't calculated. Correlations that make electrons heavier are left out."], "structure": {"cell": {"a": 3.239, "c": 10.03}, "sites": [["Ca", "1a", 0, 0, 0], ["Sc", "2g", 0, 0, 0.3385], ["Rh", "1d", 0.5, 0.5, 0.5], ["Rh", "2h", 0.5, 0.5, 0.1931]], "relaxed_in": "r²SCAN", "starting_structure": "a calculated one from the Alexandria database"}, "values": {"plasma_frequency_eV": 5.4, "rms_fermi_velocity_1e5_m_per_s": 7.95, "resistivity_times_mean_free_path_1e-16_ohm_m2": 14.1, "lowest_plasma_frequency_eV": 5.26, "highest_plasma_frequency_eV": 5.65, "resistivity_times_mean_free_path_along_best_axis_1e-16_ohm_m2": 12.9, "resistivity_times_mean_free_path_along_worst_axis_1e-16_ohm_m2": 14.8}, "ground_state": {"method": "r²SCAN", "program": "dft", "energy_above_hull_meV_per_atom": 3, "magnetic_order": "none"}, "notes_on_the_results": {"notes": ["The plasma frequency is 5.26 eV in the ab plane and 5.65 along c, with a root mean square of 5.40. On their own k-mesh, these sums have 0.31 states per eV and atom at the Fermi level.", "The resistivity times λ is 14.8 × 10⁻¹⁶ Ω m² in the ab plane and 12.9 along c, with a harmonic mean of 14.1."]}, "run_times": {"this_property": ["r²SCAN single point with band energies, 5 runs (6 atoms, 432 k-points): from 17 s (bands at 84 k-points) to 25 s (bands at 320 k-points) on 4 vCPUs (AMD EPYC), summing to 1.8 min.", "r²SCAN single point with band energies, 2 runs (6 atoms, 432 k-points): 13 s (bands at 462 k-points) and 15 s (bands at 1,155 k-points) on 16 vCPUs (AMD EPYC).", "BoltzTraP2, band interpolation and Boltzmann transport, 4 runs (6 atoms, 8 bands): from 8 s (84 irreducible k-points) to 17 s (462 irreducible k-points) on 4 vCPUs (AMD EPYC), summing to 52 s.", "Together these used 18 vCPU-minutes."]}}